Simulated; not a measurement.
{"material": "amorphous SiO₂/largely crystalline HfO₂ with an oxide layer of 75% Gd and 25% B", "family": "dipole layers between amorphous silica and largely crystalline hafnia", "design": {"dopant": "B", "codopant": "Gd", "share": 75}, "added_cations_1e14_per_cm2": {"B": 1.81, "Gd": 5.44}, "method": "Learned potentials made this structure. NEP89 quenched the two films, and PET-MAD relaxed them, and then, with every mass set to 25 u, melted the middle of the stack at 5000 K, held it at 3200 K for 4.5 ps, cooled it to 1400 K in 9 ps and then to 100 K, and relaxed it. r²SCAN in VASP at 420 eV (PAW, Γ point, dipole correction) then relaxed it for up to 12 steps, towards 0.12 eV/Å. Atoms tagged 0 stayed where the potentials put them, and those tagged 2 moved as one body. A threshold shift is the vacuum step of a blank, which is the same stack with a layer of HfO₂, less this stack's. The learned potential is poor for open 4f shells, so it melted Y in place of Gd, and only the DFT relaxation tells the two apart. There Gd is trivalent, with its 4f electrons held in the core, so their levels are left out of the gap. Our DFT code has no PAW file of Eu, Gd or Yb with 4f in the core, so VASP calculated these cells. The undoped ones are our DFT code's.", "check_against_measurements": "This method missed its check: for six elements, differences between mean shifts were 0.32 V off, where 0.25 was allowed and predicting no change gives 0.44. That supports a large change's direction, and not its size. The other quantities are unchecked. No measured shift was compared for B. Measured with Gd alone, in other stacks: about −0.35 V from a cap of unknown dose, though +0.11 V without the gate's silicon overlayer (Caraveo-Frescas et al., Applied Physics Letters, 2012).", "limits": "There is no silicon channel, gate metal or fixed charge, and the layer was put at the interface by hand. The potentials have no explicit long-range electrostatics. PET-MAD's energies favour large dipoles more than r²SCAN's do, so it probably exaggerates differences between layers. The slab's free faces can set its gap. The melt's height is fixed by an assumed volume for each oxide, which the added thickness mostly repeats.", "note": "This is one small glass. Its step scatters from glass to glass by 0.6 to 1.2 V, depending on the layer, so only the mean of many is a prediction. A state's shares are of its weight inside VASP's PAW spheres, and another division would give other shares.", "zero_of_the_shifts": "The blank only adds HfO₂ to HfO₂, which should shift nothing, yet its vacuum step lies 0.26 ± 0.05 V from that of the stack with no layer, for an unknown cause. So the zero of these shifts is unsure by about that much, and those from the blank were mostly more negative than the measured ones.", "threshold_shift_of_all_cells_V": {"mean": -0.361, "standard_error": 0.087, "cells": 128, "mean_from_the_stack_with_no_layer": -0.096}, "r2SCAN": {"vacuum_step_hafnia_less_silica_eV": -1.935, "slab_gap_eV": 3.953, "highest_filled_state_shares": {"O": 0.92, "Si": 0.0, "Hf": 0.04, "Gd": 0.03, "B": 0.0}, "lowest_empty_state_shares": {"O": 0.15, "Si": 0.0, "Hf": 0.85, "Gd": 0.0, "B": 0.0}, "threshold_shift_V": 0.239, "largest_force_left_eV_per_angstrom": 0.33, "dopants": {"B": {"effective_coordination_number": 2.91, "oxygen_bond_angstrom": 1.369, "share_of_its_oxygens_on_Si": 0.0, "share_of_its_oxygens_on_Hf": 0.8}, "Gd": {"effective_coordination_number": 5.57, "oxygen_bond_angstrom": 2.321, "share_of_its_oxygens_on_Si": 0.44, "share_of_its_oxygens_on_Hf": 0.56}}, "Si_O_Si_bridges": 44, "oxygens_on_one_Si": 9, "O_O_bonds": 0}, "structure_from_the_learned_potentials": {"cell_angstrom": [10.5, 10.5, 29.0], "elements": "O O O O O Si Si O O O O O O O Si O O Si O O O Si Si Si Si O O Si O O O Si O Si O O O O O O O Si O O O Si O Si O O Si Si O O Si O Si O O Si Si O O O Si O Si O O Si O Si O O O O Hf Hf O Hf Hf O O O O O O O O Hf O O Hf Hf O Hf O Hf Hf O O O Hf O Hf Hf O Hf O Hf O O O O Hf O Hf Hf O Hf O Hf O Hf O O O O O O O O O O O O O O O Hf Hf Hf O O Gd O B Gd O O Gd O O O B Gd O Gd O O O O Gd O", "tags": "00010000110000011110000101110100111110010010011010111110110100111001111021121221221111122221212221111121122211212212122211121112221211222121211211111111111111111111", "positions_angstrom": [[8.595, 2.858, 5.222], [7.49, 2.323, 7.532], [4.572, 2.184, 7.816], [8.408, 8.904, 12.677], [8.938, 7.068, 8.473], [7.246, 3.088, 6.123], [4.482, 1.883, 6.227], [7.182, 4.684, 6.405], [7.979, 2.919, 11.61], [4.799, 0.062, 9.37], [0.291, 10.341, 7.886], [3.583, 8.041, 5.77], [9.866, 8.601, 6.18], [5.073, 6.066, 6.334], [10.054, 2.414, 5.824], [10.161, 4.148, 11.388], [1.919, 5.016, 12.199], [4.752, 1.68, 9.328], [3.396, 2.144, 10.087], [5.875, 2.416, 5.543], [7.478, 7.368, 6.371], [3.532, 6.531, 6.374], [8.811, 2.454, 8.454], [3.754, 9.076, 12.229], [6.568, 6.095, 6.908], [8.731, 3.825, 9.231], [2.244, 0.031, 10.244], [2.815, 1.23, 11.318], [2.935, 6.519, 7.894], [3.328, 4.758, 10.006], [10.207, 0.818, 5.486], [3.209, 9.513, 6.357], [3.292, 2.905, 12.339], [9.418, 6.115, 13.657], [10.039, 4.786, 14.342], [0.276, 10.387, 14.197], [9.074, 1.184, 9.369], [2.65, 5.409, 5.56], [6.499, 6.269, 8.529], [6.002, 2.22, 10.196], [4.184, 0.282, 5.982], [2.167, 3.931, 6.101], [1.049, 5.81, 9.776], [8.343, 9.506, 7.999], [10.048, 2.59, 7.434], [7.698, 6.747, 9.546], [6.181, 1.728, 12.95], [9.527, 10.202, 8.896], [7.992, 5.627, 10.705], [0.786, 3.398, 5.398], [3.409, 4.456, 11.636], [1.745, 0.003, 13.584], [9.562, 9.421, 10.317], [3.753, 8.535, 10.673], [0.62, 5.485, 11.328], [2.064, 4.099, 7.735], [3.434, 9.679, 9.512], [4.672, 8.305, 13.296], [1.741, 9.798, 5.762], [8.633, 4.131, 10.794], [8.673, 8.107, 7.204], [3.147, 9.31, 7.96], [10.233, 6.512, 12.242], [2.868, 0.464, 14.653], [8.134, 9.286, 11.143], [3.262, 2.797, 5.696], [2.335, 5.307, 8.806], [7.315, 8.087, 10.389], [7.367, 0.209, 11.164], [6.855, 1.719, 11.514], [7.817, 5.837, 13.726], [0.245, 10.005, 6.296], [3.95, 2.744, 23.712], [5.021, 2.808, 20.127], [6.699, 6.213, 16.424], [1.508, 2.743, 23.772], [9.163, 1.15, 19.66], [2.657, 4.492, 23.347], [9.157, 7.992, 21.758], [8.74, 1.276, 16.483], [0.069, 6.242, 22.248], [9.198, 9.747, 23.708], [5.047, 6.14, 19.98], [9.897, 9.776, 20.116], [4.634, 5.21, 12.287], [5.108, 9.706, 20.049], [2.59, 9.831, 19.54], [9.197, 2.747, 23.71], [6.756, 2.744, 23.765], [2.656, 0.992, 23.346], [6.437, 0.995, 21.947], [5.322, 9.771, 16.169], [7.903, 4.494, 23.339], [6.406, 6.483, 18.398], [1.508, 9.741, 23.771], [0.071, 2.744, 22.242], [9.16, 1.001, 21.754], [6.304, 2.691, 18.41], [3.638, 0.987, 19.7], [7.376, 8.365, 18.521], [10.036, 2.453, 15.555], [3.957, 0.269, 12.125], [2.656, 7.991, 23.348], [4.902, 1.117, 18.133], [3.602, 4.413, 19.562], [5.319, 6.245, 22.238], [6.433, 4.495, 21.948], [7.904, 7.993, 23.34], [4.816, 4.182, 17.896], [3.648, 4.746, 16.27], [3.909, 0.995, 21.76], [8.26, 10.078, 15.661], [6.757, 6.245, 23.764], [3.95, 9.747, 23.718], [9.137, 8.007, 19.468], [3.908, 7.998, 21.761], [3.597, 8.111, 19.68], [7.906, 0.995, 23.338], [1.185, 0.993, 21.956], [0.072, 9.742, 22.241], [0.09, 6.334, 19.972], [8.876, 4.44, 19.595], [2.374, 4.839, 17.944], [5.319, 2.744, 22.239], [8.026, 6.315, 19.782], [7.247, 4.554, 18.324], [10.302, 2.82, 20.094], [1.183, 4.495, 21.961], [1.51, 6.242, 23.778], [3.952, 6.245, 23.714], [10.14, 8.087, 17.752], [6.758, 9.745, 23.766], [1.682, 8.625, 16.519], [1.747, 7.499, 18.59], [9.154, 4.5, 21.755], [3.906, 4.498, 21.758], [9.198, 6.244, 23.719], [7.775, 2.698, 19.839], [1.185, 7.989, 21.959], [5.945, 9.784, 17.982], [5.318, 9.745, 22.242], [9.309, 9.119, 14.372], [7.553, 0.698, 18.295], [6.435, 7.995, 21.949], [4.499, 2.056, 14.089], [7.295, 2.664, 16.51], [1.384, 6.563, 19.55], [5.589, 6.102, 13.971], [4.768, 7.952, 18.066], [2.242, 9.065, 12.964], [8.24, 4.686, 16.124], [1.525, 1.197, 12.426], [9.78, 4.434, 17.787], [2.523, 2.596, 19.287], [0.982, 8.134, 17.522], [3.612, 8.724, 15.478], [10.153, 1.242, 17.92], [0.979, 3.099, 17.591], [3.865, 6.507, 15.428], [2.491, 6.183, 20.234], [4.981, 4.009, 14.949], [2.246, 3.444, 15.569], [0.824, 3.161, 13.948], [9.753, 7.279, 14.746]]}, "structure_after_r2SCAN": {"cell_angstrom": [10.5, 10.5, 29.0], "elements": "O O O O O Si Si O O O O O O O Si O O Si O O O Si Si Si Si O O Si O O O Si O Si O O O O O O O Si O O O Si O Si O O Si Si O O Si O Si O O Si Si O O O Si O Si O O Si O Si O O O O Hf Hf O Hf Hf O O O O O O O O Hf O O Hf Hf O Hf O Hf Hf O O O Hf O Hf Hf O Hf O Hf O O O O Hf O Hf Hf O Hf O Hf O Hf O O O O O O O O O O O O O O O Hf Hf Hf O O Gd O B Gd O O Gd O O O B Gd O Gd O O O O Gd O", "tags": "00010000110000011110000101110100111110010010011010111110110100111001111021121221221111122221212221111121122211212212122211121112221211222121211211111111111111111111", "positions_angstrom": [[8.595, 2.858, 5.222], [7.49, 2.323, 7.532], [4.572, 2.184, 7.816], [8.444, 8.919, 12.746], [8.938, 7.068, 8.473], [7.246, 3.088, 6.123], [4.482, 1.883, 6.227], [7.182, 4.684, 6.405], [8.118, 2.931, 11.623], [4.872, 0.094, 9.34], [0.291, 10.341, 7.886], [3.583, 8.041, 5.77], [9.866, 8.601, 6.18], [5.073, 6.066, 6.334], [10.054, 2.414, 5.824], [10.24, 4.292, 11.347], [1.965, 5.246, 12.116], [4.881, 1.716, 9.314], [3.61, 2.265, 10.14], [5.875, 2.416, 5.543], [7.478, 7.368, 6.371], [3.532, 6.531, 6.374], [8.811, 2.454, 8.454], [3.754, 9.254, 12.149], [6.568, 6.095, 6.908], [8.778, 3.826, 9.232], [2.315, 0.216, 10.128], [2.841, 1.382, 11.273], [2.935, 6.519, 7.894], [3.317, 4.77, 9.97], [10.207, 0.818, 5.486], [3.209, 9.513, 6.357], [3.136, 3.024, 12.333], [9.49, 6.334, 13.403], [10.187, 5.024, 14.027], [0.084, 10.484, 13.98], [9.07, 1.182, 9.365], [2.65, 5.409, 5.56], [6.499, 6.269, 8.529], [6.195, 2.232, 10.102], [4.184, 0.282, 5.982], [2.167, 3.931, 6.101], [1.047, 5.889, 9.669], [8.343, 9.506, 7.999], [10.048, 2.59, 7.434], [7.697, 6.767, 9.544], [6.152, 1.885, 12.862], [9.527, 10.202, 8.896], [8.003, 5.632, 10.675], [0.786, 3.398, 5.398], [3.412, 4.528, 11.588], [1.591, 0.14, 13.458], [9.58, 9.432, 10.327], [3.712, 8.644, 10.635], [0.659, 5.662, 11.224], [2.064, 4.099, 7.735], [3.464, 9.778, 9.46], [4.769, 8.543, 13.159], [1.741, 9.798, 5.762], [8.696, 4.168, 10.784], [8.673, 8.107, 7.204], [3.147, 9.31, 7.96], [10.276, 6.78, 12.01], [2.628, 0.758, 14.521], [8.178, 9.299, 11.198], [3.262, 2.797, 5.696], [2.335, 5.307, 8.806], [7.347, 8.097, 10.435], [7.419, 0.228, 11.236], [6.944, 1.769, 11.496], [7.903, 5.96, 13.433], [0.245, 10.005, 6.296], [3.921, 3.316, 23.15], [5.007, 3.339, 19.612], [6.713, 6.786, 15.903], [1.48, 3.315, 23.211], [9.086, 1.691, 19.156], [2.629, 5.065, 22.785], [9.129, 8.564, 21.196], [8.687, 1.658, 16.018], [0.041, 6.814, 21.686], [9.17, 10.32, 23.146], [5.008, 6.812, 19.428], [9.847, 10.317, 19.58], [4.681, 5.276, 12.136], [5.103, 10.269, 19.465], [2.601, 10.381, 18.955], [9.169, 3.319, 23.149], [6.728, 3.317, 23.203], [2.628, 1.564, 22.784], [6.409, 1.567, 21.385], [5.203, 10.581, 15.569], [7.875, 5.066, 22.778], [6.385, 7.014, 17.849], [1.48, 10.313, 23.209], [0.042, 3.316, 21.68], [9.132, 1.573, 21.193], [6.286, 3.266, 17.926], [3.664, 1.524, 19.148], [7.301, 8.905, 18.014], [10.007, 2.705, 15.081], [3.955, 0.416, 12.096], [2.628, 8.563, 22.786], [4.893, 1.713, 17.567], [3.536, 4.959, 19.073], [5.291, 6.817, 21.676], [6.405, 5.067, 21.386], [7.876, 8.566, 22.778], [4.812, 4.786, 17.502], [3.601, 5.061, 15.858], [3.881, 1.567, 21.199], [8.058, 10.333, 15.57], [6.729, 6.817, 23.202], [3.922, 10.319, 23.156], [9.058, 8.562, 18.951], [3.88, 8.571, 21.199], [3.604, 8.67, 19.11], [7.878, 1.567, 22.776], [1.157, 1.566, 21.395], [0.044, 10.314, 21.68], [0.052, 6.917, 19.428], [8.854, 4.986, 19.064], [2.316, 5.335, 17.51], [5.291, 3.316, 21.677], [7.994, 6.86, 19.221], [7.235, 5.103, 17.786], [10.269, 3.361, 19.55], [1.155, 5.067, 21.399], [1.482, 6.814, 23.217], [3.924, 6.817, 23.153], [10.009, 8.626, 17.178], [6.73, 10.317, 23.204], [1.475, 9.006, 15.862], [1.677, 8.067, 18.016], [9.126, 5.072, 21.194], [3.878, 5.07, 21.196], [9.17, 6.816, 23.158], [7.749, 3.278, 19.329], [1.157, 8.561, 21.397], [5.971, 10.38, 17.355], [5.29, 10.317, 21.68], [9.237, 9.211, 14.498], [7.482, 1.219, 17.903], [6.407, 8.568, 21.387], [4.58, 2.046, 14.252], [7.296, 3.077, 16.092], [1.345, 7.14, 18.997], [5.66, 6.407, 13.666], [4.704, 8.591, 17.403], [2.27, 9.214, 12.942], [8.268, 5.09, 15.634], [1.428, 1.249, 12.218], [9.782, 4.912, 17.311], [2.526, 3.122, 18.844], [0.862, 8.603, 16.947], [3.626, 9.004, 15.235], [10.073, 1.668, 17.451], [0.945, 3.498, 17.154], [3.841, 6.797, 15.06], [2.461, 6.788, 19.689], [5.03, 4.236, 14.768], [2.269, 3.674, 15.275], [0.939, 3.337, 13.537], [9.677, 7.337, 14.679]]}, "run_times": ["melt and quench of 2 cells with the learned potential PET-MAD, 64 runs (164 atoms): 2,567 to 9,556 s each on 4 vCPUs (AMD EPYC, Intel Xeon).", "r²SCAN relaxation in VASP, 128 runs (164 atoms): 756 to 5,720 s each on 16 vCPUs (AMD EPYC, Intel Xeon).", "HSE06 single point in VASP, 4 runs (164 atoms): 1,456 to 2,248 s each on 16 vCPUs (AMD EPYC, Intel Xeon)."]}